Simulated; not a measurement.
{"formula": "La2Ni2AsP", "space_group": "P-6m2", "property": "electric field gradients and quadrupole couplings", "method": {"name": "r²SCAN", "program": "our DFT code", "known_error": "In our tests on 74 crystals, 83 quadrupole couplings of various elements lay typically 10% from the measured ones, and within 25% four times in five, though small ones can be far off."}, "notes": ["The gradients are for atoms at rest. Vzz is the tensor's principal value of largest size. A coupling is the size of eQVzz/h, for the isotope's tabulated quadrupole moment Q (Stone, IAEA, INDC(NDS)-0833, 2021). A site's number counts its element's sites in the structure's order."], "caution": "Some of these results are doubtful; see the notes after them.", "values": {"sites": {"La": {"Vzz_1e21_V_per_m2": -5.43, "asymmetry": 0.0, "isotope": "139La", "quadrupole_coupling_size_MHz": 27.0, "highest_NQR_line_MHz": 5.8}, "Ni1": {"Vzz_1e21_V_per_m2": 8.31, "asymmetry": 0.0, "isotope": "61Ni", "quadrupole_coupling_size_MHz": 32.6, "highest_NQR_line_MHz": 16.3}, "Ni2": {"Vzz_1e21_V_per_m2": 7.05, "asymmetry": 0.0, "isotope": "61Ni", "quadrupole_coupling_size_MHz": 27.6, "highest_NQR_line_MHz": 13.8}, "As": {"Vzz_1e21_V_per_m2": -3.39, "asymmetry": 0.0, "Vzz_axis": "along c", "isotope": "75As", "quadrupole_coupling_size_MHz": 25.5, "highest_NQR_line_MHz": 12.8}, "P": {"Vzz_1e21_V_per_m2": -2.57, "asymmetry": 0.0}}}, "structure": {"cell": {"a": 4.08, "c": 8.266}, "sites": [["La", "2g", 0, 0, 0.244], ["Ni", "1c", "1/3", "2/3", 0], ["Ni", "1f", "2/3", "1/3", 0.5], ["As", "1d", "1/3", "2/3", 0.5], ["P", "1e", "2/3", "1/3", 0]], "relaxed_in": "r²SCAN", "starting_structure": "a calculated one from the Open Quantum Materials Database"}, "ground_state": {"method": "r²SCAN", "program": "our DFT code", "energy_above_hull_meV_per_atom": 30, "magnetic_order": "none"}, "notes_on_the_results": {"notes": ["By Löwdin's projections, As's p orbital along the axis of Vzz holds 1.37 electrons, and the two across it 1.30 each on average. These counts move charge from anions to cations, so they compare only between sites with like neighbours, and to about 0.03 electron. In our tests an imbalance of under 0.2 electron followed the gradient poorly.", "The gradient at Ni1 and Ni2 is less sure than the known error says. In our repeats of gradients over 0.3 × 10²¹ V/m² that passed our other checks, our DFT code's and VASP's sizes differed by over a quarter at 17 of 48 sites of Ni and 12 of 44 of Ir, against 4% of all others.", "At La, Ni1, Ni2 and P, a coarser mesh of k-points may change the gradient by up to a quarter, or by 0.04 × 10²¹ V/m² where it is small."]}, "run_times": {"this_property": ["Our DFT code, r²SCAN single point with electric field gradients, 2 runs (6 atoms): 45 s (2,048 k-points) and 78 s (4,000 k-points) on 4 vCPUs (AMD EPYC).", "Our DFT code, r²SCAN single point (6 atoms, 864 k-points): 27 s on 4 vCPUs (AMD EPYC).", "Together these used 10 vCPU-minutes."]}}